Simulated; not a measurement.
{"formula": "CaAlIrO6", "space_group": "P-31c", "property": "plasma frequency and Fermi velocity", "method": {"name": "r²SCAN", "program": "The DFT code and BoltzTraP2 26.3.1", "known_error": "In our tests on 28 metals, its plasma frequencies missed the measured ones by 13% in the median and were mostly too high, most of all in the magnets Fe and FeSn, at 1.7 and 2.6 times the measured."}, "notes": ["BoltzTraP2 interpolated the bands from 383 irreducible k-points. The sums over the Fermi surface are at 300 K, without spin–orbit coupling, averaged over magnetic domains. The plasma frequency is Drude's, unscreened. All electrons are taken to have one mean free path λ, which isn't calculated. Correlations that make electrons heavier are left out.", "These are the figures of the magnetic order that is given, and can change much with that order.", "The remaining notes are on the crystal's structure and ground state.", "Without a U, r²SCAN can turn an insulating oxide or halide with moments into a metal.", "The magnetic orders were compared without spin–orbit coupling, which is strong on Ir, and can change which is lowest.", "r²SCAN can give a metal moments that are too large, or that the real one lacks, and can choose the wrong order."], "caution": "Some of these results are doubtful; see the notes after them.", "structure": {"cell": {"a": 4.999, "c": 10.068}, "sites": [["Ca", "2b", 0, 0, 0], ["Al", "2c", "1/3", "2/3", 0.25], ["Ir", "2d", "2/3", "1/3", 0.25], ["O", "12i", 0.001, 0.3687, 0.1475]], "relaxed_in": "r²SCAN", "starting_structure": "a calculated one from the Alexandria database"}, "values": {"plasma_frequency_eV": 0.43, "rms_fermi_velocity_1e5_m_per_s": 0.77, "resistivity_times_mean_free_path_1e-16_ohm_m2": 221, "lowest_plasma_frequency_eV": 0.3, "highest_plasma_frequency_eV": 0.48, "resistivity_times_mean_free_path_along_best_axis_1e-16_ohm_m2": 184, "resistivity_times_mean_free_path_along_worst_axis_1e-16_ohm_m2": 367}, "ground_state": {"method": "r²SCAN", "program": "dft", "energy_above_hull_meV_per_atom": 70, "magnetic_order": "antiferromagnetic", "kind_of_order_is_decided_in_this_method": false}, "notes_on_the_results": {"notes": ["The plasma frequency is 0.48 eV in the ab plane and 0.30 along c, with a root mean square of 0.43. On their own k-mesh, these sums have 0.14 states per eV and atom at the Fermi level.", "The resistivity times λ is 184 × 10⁻¹⁶ Ω m² in the ab plane and 367 along c, with a harmonic mean of 221.", "In this method it has few carriers, whose number rests on a slight overlap of the bands, so these figures are only rough.", "The remaining notes are on the crystal's structure and ground state.", "The magnetic order is undecided, since the states that were compared may fill their orbitals differently.", "In its magnetic order, a distortion strains the crystal by up to 0.5% and shifts atoms by up to 0.02 Å, which is averaged out in the structure that is given.", "Spin–orbit coupling takes the ground state's density of states at the Fermi level from 0.22 to 0.30 per eV per atom."]}, "run_times": {"this_property": ["r²SCAN single point with band energies, 6 runs (36 atoms, 224 k-points, spin-polarised): from 66 s (bands at 55 k-points) to 2.3 min (bands at 320 k-points) on 16 vCPUs (AMD EPYC), summing to 10 min.", "BoltzTraP2, band interpolation and Boltzmann transport, 3 runs (36 atoms, 16 bands): from 3 s (55 irreducible k-points) to 3 s (383 irreducible k-points) on 4 vCPUs (AMD EPYC), summing to 9 s.", "Together these used 2.7 vCPU-hours."]}}